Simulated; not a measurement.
{"formula": "TlBi2CrO6", "space_group": "R3", "property": "relaxed structure and formation energy", "method": {"name": "r²SCAN+U (U = 1 eV on Cr)", "program": "dft", "known_error": "On oxides and halides with a U in our tests, it missed measured formation enthalpies by 0.03 eV per atom and volumes by 1% on average. Its competing phases and elements may have used any of our builds. Put on one zero, their energies agreed within 0.13 meV per atom in nine of ten, but about one magnetic run in fifty ended in another state."}, "notes": ["The values with spin–orbit coupling rest on a further run, with no atom moved and the spins started along c. All the others leave it out. In our tests on four compounds of Pb, formation energies lay 0.12 eV per atom below measured enthalpies on average without the coupling, and 0.03 below with it.", "The hull is built from a list of measured and predicted phases of these elements, in the same method. Most of those were relaxed by a learned potential and then loosely by DFT, which in a few left the potential's cell as it was.", "The energies of the metals with a U, and of O₂, F₂ and Cl₂, each have a shift that is fitted to measured formation enthalpies.", "A label such as Bi1 counts that element's sites, in the structure's order.", "Our list of phases has no other structure of this formula, so none was compared.", "In our tests on oxides, the gap in r²SCAN with a U missed measured ones by 0.5 eV on average, and was about as often too wide as too narrow.", "r²SCAN+U can choose the wrong magnetic order, or give one to a crystal that really has none."], "caution": "Some of these results are doubtful; see the notes after them.", "structure": {"cell": {"a": 5.791, "c": 14.228}, "sites": [["Bi", "3a", 0, 0, 0], ["Bi", "3a", 0, 0, 0.4932], ["Tl", "3a", 0, 0, 0.2243], ["Cr", "3a", 0, 0, 0.7089], ["O", "9b", 0.0988, 0.3874, 0.2814], ["O", "9b", 0.0842, 0.7416, 0.7744]], "relaxed_in": "r²SCAN+U (U = 1 eV on Cr)", "before_relaxation": {"source": "a guess, made by putting other elements into a known structure and scaling its cell", "space_group": "R3", "cell": {"a": 5.858, "c": 14.527}, "sites": [["Bi", "3a", 0, 0, 0], ["Bi", "3a", 0, 0, 0.4976], ["Tl", "3a", 0, 0, 0.2234], ["Cr", "3a", 0, 0, 0.7192], ["O", "9b", 0.105, 0.3492, 0.2905], ["O", "9b", 0.1045, 0.7526, 0.7908]]}}, "values": {"formation_energy_eV_per_atom": -1.437, "energy_above_hull_meV_per_atom": 97, "band_gap_eV": 1.38, "gap_is_direct": true, "least_direct_gap_eV": 1.38, "density_g_per_cm3": 9.29, "volume_Å3_per_atom": 13.77, "magnetic_order": "ferromagnetic", "kind_of_order_is_decided_in_this_method": false, "net_moment_μB_per_formula_unit": 3.0, "formation_energy_with_spin_orbit_eV_per_atom": -1.336, "band_gap_with_spin_orbit_eV": 1.32, "dimensions_of_bonding": 3, "is_polar": true, "nearest_neighbours_Å": {"Cr–O": 2.01, "Tl–O": 2.18, "Bi–O": 2.29}, "neighbours": {"Bi1": "6 O (3 at 2.29 and 3 at 2.47 Å)", "Bi2": "6 O (3 at 2.29 and 3 at 2.50 Å)", "Tl": "6 O (3 at 2.18 and 3 at 2.38 Å) [TlO₆ octahedron, angles 77 to 107°]", "Cr": "6 O (3 at 2.01 and 3 at 2.02 Å) [CrO₆ octahedron, angles 81 to 100°]", "O1": "1 Cr at 2.01 Å, 1 Tl at 2.18 Å and 2 Bi at 2.29 and 2.47 Å", "O2": "1 Cr at 2.02 Å, 2 Bi at 2.29 and 2.50 Å and 1 Tl at 2.38 Å"}, "shortest_distances_of_other_pairs_Å": {"Bi–Cr": 3.07, "Bi–Tl": 3.19, "Tl–Cr": 3.98}, "lowest_mixture_of_other_formulas": [{"formula": "Bi14CrO24", "space_group": "P1", "share_of_atoms": 0.433, "formation_energy_eV_per_atom": -1.435, "structure_is_from": "the Materials Project"}, {"formula": "Tl2CrO4", "space_group": "C2/m", "share_of_atoms": 0.35, "formation_energy_eV_per_atom": -1.48, "structure_is_from": "the Materials Project"}, {"formula": "Bi8CrO15", "space_group": "P2_1/m", "share_of_atoms": 0.133, "formation_energy_eV_per_atom": -1.472}, {"formula": "Cr2O3", "space_group": "R-3c", "share_of_atoms": 0.083, "formation_energy_eV_per_atom": -2.375, "structure_is_from": "the Materials Project"}], "energy_above_that_mixture_meV_per_atom": 97}, "notes_on_the_results": {"notes": ["DFT reaches this structure both by itself and after a learned potential has taken the relaxation's first steps. No distortion of lower symmetry was looked for, except any that an order of spins or orbitals brings, so the crystal may be unstable against one.", "Through its 6 O, Bi1 shares a face with 1 Tl, edges with 3 Cr, and corners with 6 Bi (Bi–O–Bi 115 to 121°) and 3 Tl. Through its 6 O, Bi2 shares a face with 1 Cr, edges with 3 Tl, and corners with 6 Bi (Bi–O–Bi 115 to 121°) and 3 Cr. Through its 6 O, Tl shares a face with 1 Bi, edges with 3 Bi, and corners with 3 Bi and 6 Cr. Through its 6 O, Cr shares a face with 1 Bi, edges with 3 Bi, and corners with 3 Bi and 6 Tl.", "The formation energy is relative to hcp Tl, rhombohedral Bi, Cr's fitted energy and O₂'s fitted energy.", "The magnetic order is undecided, since the lowest states are too close to rank with confidence.", "The gap depends on the order: in r²SCAN+U and on the same k-points, another state, with opposed spins and no net moment, has a gap that is 0.25 eV wider.", "Occupations of the d shells' natural orbitals, out of 1 for each spin, with U = 1 eV on Cr: Cr, majority 0.98 × 3, 0.31 × 2 and minority 0.23 × 2, 0.09 × 3.", "The band gap is direct, at the zone-boundary point k = (0, 0.5, 1). Both edges of the gap belong to the majority spin. Here k is in the reciprocal axes of the conventional cell."]}, "run_times": {"relaxation_and_ground_state": ["The learned potential PET-OMat, first guess at the structure, which DFT may not use (10 atoms): 9 s on 4 vCPUs (Intel Xeon).", "r²SCAN+U single point, 6 runs: from 6 s (10 atoms, 50 k-points, light settings) to 22 s (10 atoms, 4×4×4 k-mesh, spin-polarised) on 4 vCPUs (Intel Xeon), summing to 79 s.", "r²SCAN+U single point, 7 runs (spin-polarised): from 5 s (20 atoms, 32 k-points, light settings) to 71 s (20 atoms, 200 k-points) on 16 vCPUs, summing to 2.1 min.", "r²SCAN+U relaxation, 2 runs (10 atoms, spin-polarised): 22 s (50 k-points, 7 steps) and 26 s (4×4×4 k-mesh, 6 steps) on 4 vCPUs (Intel Xeon).", "r²SCAN+U single point with band energies, 3 runs (10 atoms, 400 k-points, spin-polarised): from 7 s (bands at 24 k-points) to 22 s (bands at 30 k-points) on 16 vCPUs, summing to 50 s.", "r²SCAN+U single point with band energies (10 atoms, 50 k-points, bands at 12 k-points, spin-polarised): 14 s on 4 vCPUs (Intel Xeon).", "r²SCAN+U+SOC single point with band energies (10 atoms, 50 k-points, bands at 12 k-points): 32 s on 4 vCPUs (Intel Xeon).", "Together these used 59 vCPU-minutes."]}}